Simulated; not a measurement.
{"formula": "ScPd6Tl", "space_group": "P4/mmm", "property": "relaxed structure and formation energy", "method": {"name": "r²SCAN", "program": "dft", "known_error": "On alloys and other crystals with few anions or none in our tests, it missed measured formation enthalpies by 0.05 eV per atom and volumes by 1.5% on average. Its competing phases and elements may have used any of our builds. Put on one zero, their energies agreed within 0.13 meV per atom in nine of ten, but about one magnetic run in fifty ended in another state."}, "notes": ["A learned potential took the relaxation's first steps, and DFT finished it. No distortion of lower symmetry was looked for, except any that an order of spins or orbitals brings, so the crystal may be unstable against one.", "The values with spin–orbit coupling rest on a further run, with no atom moved. All the others leave it out.", "The hull is built from a list of measured and predicted phases of these elements, in the same method. Most of those were relaxed by a learned potential and then loosely by DFT, which in a few left the potential's cell as it was.", "In our tests the cohesive energies of 22 transition metals missed by 0.4 eV per atom on average, and a compound carries its elements' errors in proportion.", "Without spin–orbit coupling, which lowers free atoms of Tl, Pb, Bi and Po, the cohesive energy is too high.", "The states at the Fermi level are averaged over about 0.1 eV.", "A label such as Pd1 counts that element's sites, in the structure's order.", "The formation energy is relative to hcp Sc (ferromagnetic in r²SCAN, unlike the real metal; the moments lower that metal by about 40 meV per Sc atom), fcc Pd (ferromagnetic in r²SCAN, unlike the real metal; the moments lower that metal by about 10 meV per Pd atom) and hcp Tl.", "Our list of phases has no other structure of this formula, so none was compared."], "structure": {"cell": {"a": 5.703, "c": 3.973}, "sites": [["Sc", "1a", 0, 0, 0], ["Pd", "2f", 0, 0.5, 0], ["Pd", "4k", 0.2455, 0.2455, 0.5], ["Tl", "1c", 0.5, 0.5, 0]], "relaxed_in": "r²SCAN", "before_relaxation": {"source": "a calculated one from the Alexandria database", "space_group": "P4/mmm", "cell": {"a": 5.734, "c": 4.036}, "sites": [["Sc", "1a", 0, 0, 0], ["Pd", "2f", 0, 0.5, 0], ["Pd", "4k", 0.2452, 0.2452, 0.5], ["Tl", "1c", 0.5, 0.5, 0]]}}, "values": {"formation_energy_eV_per_atom": -0.554, "energy_above_hull_meV_per_atom": 5, "cohesive_energy_eV_per_atom": 4.39, "band_gap_eV": 0.0, "states_at_fermi_level_per_eV_per_atom": 0.55, "unenhanced_sommerfeld_coefficient_mJ_per_K2_per_mol_of_atoms": 1.29, "density_g_per_cm3": 11.41, "volume_Å3_per_atom": 16.15, "magnetic_order": "none", "formation_energy_with_spin_orbit_eV_per_atom": -0.553, "band_gap_with_spin_orbit_eV": 0.0, "states_at_fermi_level_with_spin_orbit_per_eV_per_atom": 0.55, "dimensions_of_bonding": 3, "is_polar": false, "nearest_neighbours_Å": {"Pd–Pd": 2.8, "Sc–Pd": 2.8, "Pd–Tl": 2.85}, "neighbours": {"Sc": "12 Pd (8 at 2.80 and 4 at 2.85 Å) [cuboctahedron]", "Pd1": "8 Pd at 2.83 Å, 2 Sc at 2.85 Å and 2 Tl at 2.85 Å [cuboctahedron]", "Pd2": "8 Pd (2 at 2.80, 4 at 2.83 and 2 at 2.90 Å), 2 Sc at 2.80 Å and 2 Tl at 2.86 Å [cuboctahedron]", "Tl": "12 Pd (4 at 2.85 and 8 at 2.86 Å) [cuboctahedron]"}, "shortest_distances_of_other_pairs_Å": {"Sc–Sc": 3.97, "Tl–Tl": 3.97}, "lowest_mixture_of_other_formulas": [{"formula": "Sc2Pd9Tl", "space_group": "P4/mmm", "share_of_atoms": 0.75, "formation_energy_eV_per_atom": -0.663, "structure_is_from": "Alexandria"}, {"formula": "Pd3Tl", "space_group": "I4/mmm", "share_of_atoms": 0.25, "formation_energy_eV_per_atom": -0.248, "structure_is_from": "the Materials Project"}], "energy_above_that_mixture_meV_per_atom": 5}, "notes_on_the_results": {"notes": ["The relaxed crystal is itself among the listed phases, one from Alexandria.", "No lower state came from starting with parallel spins."]}, "run_times": {"relaxation_and_ground_state": ["The learned potential PET-MAD, first guess at the structure, which DFT may not use (8 atoms): 16 s on 4 vCPUs (AMD EPYC).", "r²SCAN single point, 5 runs (8 atoms): from 10 s (250 k-points, light settings) to 15 s (648 k-points) on 4 vCPUs (Intel Xeon), summing to 61 s.", "r²SCAN relaxation (8 atoms, 300 k-points, 5 steps): 17 s on 4 vCPUs (Intel Xeon).", "r²SCAN relaxation (8 atoms, 648 k-points, 5 steps): 5 s on 16 vCPUs (AMD EPYC).", "r²SCAN single point with band energies (8 atoms, 350 k-points, bands at 165 k-points): 20 s on 4 vCPUs (Intel Xeon).", "r²SCAN single point with density of states (8 atoms, 200 k-points, 1,600-point k-mesh for the density of states): 14 s on 4 vCPUs (Intel Xeon).", "r²SCAN+SOC single point with density of states (8 atoms, 200 k-points, 1,600-point k-mesh for the density of states): 24 s on 16 vCPUs (Intel Xeon).", "Together these used 16 vCPU-minutes."]}}